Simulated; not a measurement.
{"formula": "Mg3Sc2TaN6", "space_group": "C2/m", "property": "plasma frequency and Fermi velocity", "method": {"name": "r²SCAN", "program": "The DFT code and BoltzTraP2 26.3.1", "known_error": "In our tests on 28 metals, its plasma frequencies missed the measured ones by 13% in the median and were mostly too high, most of all in the magnets Fe and FeSn, at 1.7 and 2.6 times the measured."}, "notes": ["BoltzTraP2 interpolated the bands from 476 irreducible k-points. The sums over the Fermi surface are at 300 K, without spin–orbit coupling. The plasma frequency is Drude's, unscreened. All electrons are taken to have one mean free path λ, which isn't calculated. Correlations that make electrons heavier are left out."], "values": {"plasma_frequency_eV": 2.82, "rms_fermi_velocity_1e5_m_per_s": 3.44, "resistivity_times_mean_free_path_1e-16_ohm_m2": 22.3, "lowest_plasma_frequency_eV": 2.36, "highest_plasma_frequency_eV": 3.02, "resistivity_times_mean_free_path_along_best_axis_1e-16_ohm_m2": 20.0, "resistivity_times_mean_free_path_along_worst_axis_1e-16_ohm_m2": 28.9}, "structure": {"cell": {"a": 5.437, "b": 9.413, "c": 5.374, "beta": 109.8}, "sites": [["Mg", "2a", 0, 0, 0], ["Mg", "4g", 0, 0.3323, 0], ["Sc", "4h", 0, 0.1666, 0.5], ["Ta", "2d", 0, 0.5, 0.5], ["N", "4i", 0.2588, 0, 0.7347], ["N", "8j", 0.2395, 0.3399, 0.7385]], "relaxed_in": "r²SCAN", "starting_structure": "a calculated one from the Alexandria database"}, "ground_state": {"method": "r²SCAN", "program": "dft", "energy_above_hull_meV_per_atom": 76, "magnetic_order": "none"}, "notes_on_the_results": {"notes": ["The plasma frequency is 3.02 eV along b, 3.02 along a and 2.36 normal to the ab plane, with a root mean square of 2.82. On their own k-mesh, these sums have 0.28 states per eV and atom at the Fermi level.", "The resistivity times λ is 20.0 × 10⁻¹⁶ Ω m² along a, 20.0 along b and 28.9 normal to the ab plane, with a harmonic mean of 22.3.", "The remaining notes are on the crystal's structure and ground state.", "The ground state's Fermi level lies about 0.5 eV below a gap of about 1.7 eV, with 1 hole between them for every 12 atoms."]}, "run_times": {"this_property": ["r²SCAN single point with band energies, 3 runs (12 atoms, 392 k-points): from 8 s (bands at 165 k-points) to 14 s (bands at 476 k-points) on 16 vCPUs (AMD EPYC), summing to 35 s.", "BoltzTraP2, band interpolation and Boltzmann transport, 2 runs (12 atoms, 4 bands): 3 s (165 irreducible k-points) and 4 s (476 irreducible k-points) on 4 vCPUs (Intel Xeon).", "Together these used 9.8 vCPU-minutes."]}}